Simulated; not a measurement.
{"formula": "LiZnSb", "space_group": "F-43m", "property": "Mössbauer parameters", "of": {"nucleus": "121Sb"}, "method": {"name": "r²SCAN", "program": "dft", "known_error": "In our tests its isomer shifts missed 16 measured ones by 0.5 mm/s on average, and its quadrupole couplings missed 83 measured ones of various elements, three of them Sb's, by 10% in the median."}, "notes": ["The parameters are for atoms at rest. Velocities are for the γ ray of 37.13 keV.", "The isomer shift is against InSb, from the density at the nucleus by a straight line that is fitted to the measured shifts of 16 sites. In our tests that line put InSb itself at +0.47 mm/s, and not at zero. How well it ranks similar crystals hasn't been tested.", "The values leave out spin–orbit coupling.", "The remaining notes are on the crystal's structure and ground state.", "The gap in r²SCAN is typically 20 to 30% too narrow, by our tests.", "With spin–orbit coupling a gap in r²SCAN is usually too narrow, so it needn't be nearer the real one than the gap without."], "caution": "The crystal's structure or ground state is in some doubt; see the notes after the results.", "structure": {"cell": {"a": 6.344}, "sites": [["Li", "4a", 0, 0, 0], ["Zn", "4b", 0.5, 0.5, 0.5], ["Sb", "4c", 0.25, 0.25, 0.25]], "relaxed_in": "r²SCAN", "starting_structure": "a calculated one from the Materials Cloud three-dimensional crystals database, as copied in the data set Massive Atomic Diversity"}, "values": {"sites": {"Sb": {"isomer_shift_mm_per_s": 1.51, "quadrupole_coupling_mm_per_s": 0}}}, "ground_state": {"method": "r²SCAN", "program": "dft", "energy_above_hull_meV_per_atom": 10, "magnetic_order": "none"}, "notes_on_the_results": {"notes": ["By Löwdin's projections, Sb's valence shell holds 1.71 s and 4.75 p electrons. These counts move charge from anions to cations, so they compare only between sites with like neighbours, and to about 0.03 electron. In a few test crystals an s electron was worth about −19 mm/s of shift, and a p electron +1.", "The remaining notes are on the crystal's structure and ground state.", "The crystal lies 10 meV per atom above another structure of this formula, one from Alexandria in space group F-43m too but with its atoms arranged differently.", "Another structure of this formula, one from the Materials Project in space group P6_3mc, lies 6 meV per atom below the crystal."]}, "run_times": {"this_property": ["r²SCAN single point with electric field gradients (3 atoms, 9×9×9 k-mesh): 4 s on 4 vCPUs (AMD EPYC).", "r²SCAN single point (3 atoms, 9×9×9 k-mesh): 4 s on 4 vCPUs (AMD EPYC).", "Together these used 32 vCPU-seconds."]}}